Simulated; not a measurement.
{"material": "amorphous Al₇₆La₁₆Ti₈ oxide", "nominal_atomic_percent": {"Al": 29.92, "La": 6.3, "O": 60.63, "Ti": 3.15}, "how_its_cells_were_made": "The learned potential PET-MAD-S 1.6 cooled 6 melts of about 100 atoms (starting temperature 2700 to 3400 K) at 58 to 74 K/ps, with its pressure corrected to DFT's, to 45% of their starting temperature, and then to 300 K in a few ps. VASP, in r²SCAN+rVV10 without spin, then relaxed each glass's atoms and volume at 0 K. Springs kept the hot anions from pairing. So fast a quench leaves more disorder than a real glass has, and the composition may really crystallise or unmix.", "cell": "Number 4 of 6. One cell's values scatter about the glass's.", "atoms_in_the_cell": {"Al": 30, "La": 6, "O": 60, "Ti": 3}, "structure": {"method": "A learned potential's quench, last relaxed in r²SCAN+rVV10 by our DFT code.", "cubic_cell_side_angstrom": 10.485, "positions_angstrom": {"Al": [[5.46, 1.56, 7.06], [4.49, 6.69, 2.6], [10.4, 9.76, 5.0], [7.08, 7.89, 2.46], [5.43, 7.09, 5.3], [4.28, 1.5, 3.44], [4.21, 6.14, 7.89], [5.01, 3.33, 9.65], [8.89, 3.89, 3.32], [7.64, 2.8, 0.98], [1.07, 6.68, 8.83], [8.46, 2.77, 8.23], [7.91, 5.95, 4.96], [6.46, 4.3, 7.05], [3.12, 1.58, 0.81], [3.27, 0.53, 8.46], [6.07, 0.1, 1.33], [9.72, 4.92, 7.09], [2.29, 1.02, 5.75], [9.46, 7.78, 7.15], [4.67, 9.29, 6.83], [1.65, 9.3, 0.24], [2.48, 9.39, 3.35], [6.83, 2.68, 4.52], [2.09, 6.71, 1.0], [9.68, 2.03, 5.65], [0.35, 1.04, 8.95], [4.5, 8.5, 9.86], [4.12, 4.2, 4.95], [1.19, 3.78, 4.81]], "La": [[10.2, 0.84, 1.87], [7.13, 5.99, 9.85], [7.28, 9.97, 4.83], [7.77, 9.92, 9.07], [2.1, 3.72, 7.95], [2.1, 6.79, 5.26]], "O": [[5.5, 3.27, 5.81], [0.7, 7.58, 7.4], [0.5, 0.84, 5.55], [9.84, 3.1, 7.04], [1.58, 9.88, 1.93], [3.14, 8.19, 0.44], [8.04, 1.65, 5.37], [3.84, 9.35, 8.43], [3.85, 0.52, 6.57], [9.23, 9.19, 6.17], [6.31, 3.72, 0.25], [4.54, 0.98, 1.74], [2.69, 0.35, 10.15], [4.39, 1.98, 8.54], [7.06, 7.3, 4.16], [6.77, 2.53, 7.78], [3.53, 5.0, 6.44], [6.17, 10.37, 7.27], [0.12, 5.14, 8.7], [9.11, 5.67, 3.33], [0.8, 4.91, 6.1], [2.67, 5.95, 8.77], [2.43, 2.78, 5.59], [3.48, 5.71, 1.56], [8.65, 3.19, 9.94], [5.23, 7.14, 9.06], [3.55, 8.02, 3.28], [1.94, 2.29, 1.94], [5.37, 8.85, 5.29], [7.85, 4.18, 4.89], [2.04, 4.75, 3.67], [8.64, 7.99, 1.69], [1.28, 4.9, 0.9], [4.08, 3.27, 3.38], [1.02, 7.1, 2.41], [0.72, 2.6, 9.76], [2.97, 0.5, 4.09], [5.95, 6.88, 1.63], [4.62, 5.86, 4.21], [0.89, 7.55, 10.34], [3.58, 3.19, 0.21], [5.75, 1.27, 4.3], [8.06, 4.63, 7.85], [5.77, 9.58, 10.41], [7.39, 2.99, 2.8], [10.21, 3.01, 4.24], [0.17, 10.23, 10.13], [9.53, 3.25, 1.69], [7.5, 1.02, 0.79], [9.18, 1.09, 8.33], [9.15, 6.36, 6.14], [5.23, 4.64, 8.42], [6.53, 9.53, 2.61], [1.42, 8.95, 4.73], [6.42, 5.93, 6.22], [4.09, 7.45, 6.63], [8.42, 7.79, 8.57], [9.46, 10.18, 3.61], [1.71, 1.07, 7.77], [9.21, 5.62, 0.5]], "Ti": [[2.65, 4.03, 2.02], [10.25, 4.03, 0.07], [9.82, 6.66, 1.9]]}}, "density": {"method": "The volume that VASP's r²SCAN+rVV10 gave after the learned potential's quench.", "known_error": "It was 4% from the measured density (root mean square) in 45 oxide glasses and dense films.", "g_per_cm3": 3.96}, "thermal_conductivity": {"method": "Calculated by the harmonic theory of Allen and Feldman, in r²SCAN+rVV10 without spin, by our plane-wave PAW DFT code. That relaxed the cell's atoms again at its volume, to 0.003 eV/Å, and found its force constants by perturbation theory, at 500 eV and Γ. They were interpolated to 4×4×4 wavevectors, with the long-ranged forces of the Born charges. A mode's diffusivity sums its couplings to the others by the heat flux, and we gave that sum's delta function a Gaussian's standard deviation of 1.4 meV, which is four spacings of the lower half of the modes. The modes have Bose–Einstein statistics, and the structure is frozen at every temperature. Anharmonicity, the long free paths of sound waves, any electrons' heat and a film's interfaces are left out.", "known_error": "It usually reads low, and it failed its check on films. For about 55 bulk oxide glasses at room temperature, it gave a median 0.8 of the measured value, and 0.65 to 1.1 for eight in ten. About a quarter of those were measured as diffusivities, which we multiplied by our own heat capacities. For 19 oxide and nitride films the median was 0.8 too, but that range was 0.5 to 1.6, and it predicted the changes between one laboratory's films no better than assuming none. In–Zn and In–Ga–Zn oxides read 0.45 to 0.75, and no oxide of Hf or Zr could be checked. Other temperatures are nearly unchecked, and the cold values can be much lower still, as Si₃N₄'s was at 100 K.", "at_300_k_w_per_m_k": 1.15, "along_x_y_and_z_at_300_k_w_per_m_k": [1.15, 1.2, 1.11], "by_temperature_w_per_m_k": {"100 K": 0.454, "150 K": 0.708, "200 K": 0.902, "250 K": 1.05, "300 K": 1.15, "400 K": 1.29, "500 K": 1.37, "600 K": 1.42}}, "dielectric_response": {"method": "Perturbation theory in r²SCAN+rVV10 by our DFT code, on a shifted 2×2×2 mesh, with the ions' part from the harmonic modes at Γ. One soft mode can dominate that part in a cell.", "known_error": "These weren't themselves checked against measurements. In 356 oxide cells both constants were a median 2% above those of a method in VASP, whose static constant erred by about 25% against measured oxides. That one was 1.6 to 1.8 times too high for five of nine films with much La or Zr, and only 0.4 to 0.6 of the four highest measured constants, those of Nb₂O₅, SrTa₂O₆, LaLuO₃ and a bismuth borate.", "electronic_dielectric_constant": 3.29, "static_dielectric_constant": 12.9, "mean_born_charges_e": {"Al": 2.81, "La": 4.02, "O": -2.03, "Ti": 4.46}}, "run_times": ["r²SCAN+rVV10 relaxation, perturbation theory with a field and Allen–Feldman sums in our DFT code (99 atoms): 362 s on 16 vCPUs (AMD EPYC)."]}